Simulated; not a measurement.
{"formula": "SnSbAsSe", "space_group": "R3m", "property": "orbital make-up of the electronic states", "method": {"name": "r²SCAN+rVV10, with Löwdin's projections of the states", "program": "our DFT code", "known_error": "In our tests on 61 crystals, our DFT code and VASP agreed within 0.05 eV on a centre and 1 point on a share nine times in ten, but another choice of orbitals often changes a share by 10 to 60% of itself, and typically moves a centre by 0.1 eV, or by 0.3 for an early metal's d and 0.7 for a metal's p."}, "notes": ["Our DFT code projects the states on free atoms' orbitals, made orthogonal by Löwdin's method, and our own script averages over energy, so counts and shares are approximate.", "A shell's centre is the mean energy of the middle 80% of its filled states, over all its element's atoms, and its marks are the means around their 10% and 90% points. Its count includes its share of the bonds, so a formally empty shell has one too.", "Energies are from the valence-band top, and states are counted down to −17 eV. A shell may have gaps between its marks, so its centre is a mean and needn't be a level. Weight in a distant band can pull a mark far out, and the centre too.", "The shares of the highest filled and the lowest empty state are means over any states that are degenerate with them. Those within 0.3 eV can differ, since a flatter band nearby can outweigh that state.", "The rest of the states lies in shells that aren't named, such as most elements' outer s, or in no orbital, as between the atoms.", "These states are calculated without spin–orbit coupling, which would split Sb 5p, Se 4p and Sn 5p.", "The remaining notes are on the crystal's structure and ground state.", "Without spin–orbit coupling, a narrow gap in r²SCAN+rVV10 of a compound of Sb, Te, Hg or Tl can be too wide as well as too narrow."], "values": {"filled_shells": {"Sn 5s": {"electrons_per_atom": 1.8, "centre_eV": -5.94, "lower_mark_eV": -9.3, "upper_mark_eV": -1.3}, "Sn 5p": {"electrons_per_atom": 1.9, "centre_eV": null, "lower_mark_eV": null, "upper_mark_eV": -1.2}, "Sb 5s": {"electrons_per_atom": 1.8, "centre_eV": -8.6, "lower_mark_eV": -12.4, "upper_mark_eV": -3.3}, "Sb 5p": {"electrons_per_atom": 2.9, "centre_eV": -2.84, "lower_mark_eV": null, "upper_mark_eV": -0.9}, "As 4s": {"electrons_per_atom": 1.8, "centre_eV": -10.24, "lower_mark_eV": -12.7, "upper_mark_eV": -4.7}, "As 4p": {"electrons_per_atom": 3.4, "centre_eV": -2.69, "lower_mark_eV": -7.1, "upper_mark_eV": -0.8}, "Se 4p": {"electrons_per_atom": 4.4, "centre_eV": -2.9, "lower_mark_eV": -6.2, "upper_mark_eV": -1.2}}, "shares_within_0.3_eV_of_the_valence_band_top_percent": {"As 4p": 29, "Se 4p": 23, "Sb 5p": 21, "Sn 5s": 8, "Sn 5p": 7, "Sb 5s": 5, "As 4s": 3, "the rest": 3}, "shares_within_0.3_eV_of_the_conduction_band_bottom_percent": {"Sn 5p": 28, "Sb 5p": 22, "As 4p": 21, "Se 4p": 13, "Sn 5s": 4, "Sb 5s": 3, "As 4s": 2, "the rest": 7}, "shares_of_the_highest_filled_state_percent": {"As 4p": 30, "Se 4p": 25, "Sb 5p": 20, "Sn 5s": 8, "Sn 5p": 6, "Sb 5s": 5, "As 4s": 3, "the rest": 3}, "shares_of_the_lowest_empty_state_percent": {"Sn 5p": 27, "Sb 5p": 24, "As 4p": 22, "Se 4p": 11, "Sn 5s": 5, "Sb 5s": 3, "As 4s": 2, "the rest": 6}}, "structure": {"cell": {"a": 3.832, "c": 33.414}, "sites": [["Sn", "3a", 0, 0, 0], ["Sb", "3a", 0, 0, 0.4992], ["As", "3a", 0, 0, 0.1212], ["Se", "3a", 0, 0, 0.6198]], "relaxed_in": "r²SCAN+rVV10", "starting_structure": "a calculated one from the Alexandria database"}, "ground_state": {"method": "r²SCAN+rVV10", "program": "our DFT code", "energy_above_hull_meV_per_atom": 124, "magnetic_order": "none"}, "notes_on_the_results": {"notes": ["Part of Sn 5p lies far down, among the s bands, which pull its lower mark down to −11.5 eV, and can pull its centre too, which comes out at −3.40 eV, so neither is given as a value.", "Part of Sb 5p lies far down, among the s bands, which pull its lower mark down to −8.5 eV, so that isn't given as a value."]}, "run_times": {"this_property": ["Our DFT code, r²SCAN+rVV10 single point with density of states (4 atoms, 8×8×8 k-mesh, 17×17×17 k-mesh for the density of states): 29 s on 16 vCPUs (AMD EPYC)."]}}